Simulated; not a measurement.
{"formula": "K3InCl4", "space_group": "Cmmm", "property": "relaxed structure and formation energy", "method": {"name": "r²SCAN+rVV10", "program": "dft"}, "notes": ["A learned potential took the relaxation's first steps, and DFT finished it. No distortion of lower symmetry was looked for, except any that an order of spins or orbitals brings, so the crystal may be unstable against one.", "The hull is built from a list of measured and predicted phases of these elements, in the same method. Most of those were relaxed by a learned potential and then loosely by DFT, which in a few left the potential's cell as it was.", "A label such as K1 counts that element's sites, in the structure's order.", "The formation energy is relative to bcc K, fcc In and Cl₂ molecules.", "Our list of phases has no other structure of this formula, so none was compared.", "The gap of a halide in r²SCAN+rVV10 is typically 25 to 35% too narrow, by our tests."], "values": {"formation_energy_eV_per_atom": -1.943, "energy_above_hull_meV_per_atom": 41, "cohesive_energy_eV_per_atom": 3.28, "band_gap_eV": 3.72, "gap_is_direct": false, "least_direct_gap_eV": 3.78, "density_g_per_cm3": 2.53, "volume_Å3_per_atom": 30.71, "magnetic_order": "none", "dimensions_of_bonding": 3, "is_polar": false, "nearest_neighbours_Å": {"K–Cl": 3.09, "In–Cl": 3.16}, "neighbours": {"K1": "6 Cl (4 at 3.09 and 2 at 3.10 Å) [KCl₆ octahedron]", "K2": "6 Cl at 3.13 Å [KCl₆ octahedron]", "In": "6 Cl (2 at 3.16 and 4 at 3.17 Å) [InCl₆ octahedron]", "Cl1": "4 K (2 at 3.09 and 2 at 3.13 Å) and 2 In at 3.17 Å", "Cl2": "5 K (1 at 3.10 and 4 at 3.13 Å) and 1 In at 3.16 Å"}, "lowest_mixture_of_other_formulas": [{"formula": "KCl", "space_group": "Fm-3m", "share_of_atoms": 0.5, "formation_energy_eV_per_atom": -2.288, "structure_is_from": "the Materials Project"}, {"formula": "K3InCl6", "space_group": "P2_1/c", "share_of_atoms": 0.417, "formation_energy_eV_per_atom": -2.017, "structure_is_from": "the Materials Project"}, {"formula": "In", "share_of_atoms": 0.083}], "energy_above_that_mixture_meV_per_atom": 41}, "structure": {"cell": {"a": 8.886, "b": 12.519, "c": 4.417}, "sites": [["K", "2a", 0, 0, 0], ["K", "4f", 0.25, 0.25, 0.5], ["In", "2b", 0.5, 0, 0], ["Cl", "4h", 0.2438, 0, 0.5], ["Cl", "4i", 0, 0.2475, 0]], "relaxed_in": "r²SCAN+rVV10", "before_relaxation": {"source": "a calculated one from the Alexandria database", "space_group": "Cmmm", "cell": {"a": 9.057, "b": 12.798, "c": 4.524}, "sites": [["K", "2a", 0, 0, 0], ["K", "4f", 0.25, 0.25, 0.5], ["In", "2b", 0.5, 0, 0], ["Cl", "4h", 0.2459, 0, 0.5], ["Cl", "4i", 0, 0.2482, 0]]}}, "notes_on_the_results": {"notes": ["Through its 6 Cl, In shares edges with 2 In. That count leaves out K.", "The relaxed crystal is itself among the listed phases, one from Alexandria.", "No moments survive from a start with parallel spins.", "The band gap is indirect, from a point near k = (0.25, 0, 0.5) to the zone-boundary point k = (0.5, 0.5, 0). The least direct gap lies at the zone-boundary point k = (0.5, 0.5, 0). Here k is in the reciprocal axes of the conventional cell."], "on_the_method": {"known_error": "On compounds with a large volume per atom in our tests, it missed measured formation enthalpies by 0.06 eV per atom and volumes by 1.7% on average. Its competing phases and elements may have used any of our builds. Put on one zero, their energies agreed within 0.13 meV per atom in nine of ten, but about one magnetic run in fifty ended in another state."}}, "run_times": {"relaxation_and_ground_state": ["The learned potential PET-MAD, first guess at the structure, which DFT may not use (8 atoms): 15 s on 4 vCPUs (AMD EPYC).", "r²SCAN+rVV10 single point (8 atoms, 45 k-points, spin-polarised): 20 s on 4 vCPUs (Intel Xeon).", "r²SCAN+rVV10 relaxation (8 atoms, 45 k-points, 6 steps): 16 s on 4 vCPUs (Intel Xeon).", "r²SCAN+rVV10 relaxation (8 atoms, 144 k-points, 2 steps): 6 s on 16 vCPUs (AMD EPYC).", "r²SCAN+rVV10 single point with band energies (8 atoms, 45 k-points, bands at 74 k-points): 7 s on 16 vCPUs (Intel Xeon).", "r²SCAN+rVV10 single point with band energies, 2 runs (8 atoms, 45 k-points): 9 s (bands at 13 k-points) and 19 s (bands at 34 k-points) on 4 vCPUs (Intel Xeon).", "Together these used 8.7 vCPU-minutes."]}}